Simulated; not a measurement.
{"formula": "LaFe4Sb12", "space_group": "Im-3", "property": "relaxed structure and ground state", "method": {"name": "r²SCANh", "program": "dft", "in_general": "The crystal is relaxed with density functional theory in a plane-wave PAW code, using r²SCANh, a hybrid of r²SCAN with a tenth of exact exchange, with spin. DFT starts from a learned potential's guess (PET-MAD or PET-OMat) where that lies near the starting structure, and from the starting structure too where the guess goes far. A few collinear magnetic orders are tried wherever a moment survives, and the relaxation keeps the starting symmetry unless such an order lowers it. All this is at 0 K, for perfectly ordered crystals, without zero-point energy, spin–orbit coupling, a Hubbard U or long-range dispersion forces. Here r²SCAN relaxes each crystal first and searches its magnetic orders. r²SCANh then relaxes it again on a coarser k-mesh, and its energy is corrected to the usual mesh by the change that r²SCAN shows between the two. That leaves an error of about 2 meV per atom in an insulator, and up to 20 in a metal. Where both functionals give a crystal no moments and a gap of over 0.15 eV, and r²SCAN shows that the coarser mesh displaces its structure, that is corrected in the same way.", "caveats": ["In a magnetic alloy or element, r²SCANh has several states of the d orbitals, and one of lower symmetry may lie below this one. In our tests in HSE06 one did in four of eight such metals, by 0.04 to 0.21 eV per atom. Opposed spins can themselves lower the symmetry and reach such a state, so the difference between the two orders may be off by as much."]}, "notes": ["In a magnetic alloy or element, r²SCANh has several states of the d orbitals, and one of lower symmetry may lie below this one. In our tests in HSE06 one did in four of eight such metals, by 0.04 to 0.21 eV per atom. Opposed spins can themselves lower the symmetry and reach such a state, so the difference between the two orders may be off by as much.", "r²SCANh began from r²SCAN's result, and ran on a coarser k-mesh. Its energy is corrected to the usual mesh by the change that r²SCAN shows between the two, which in a metal leaves it uncertain by 5 to 20 meV per atom."], "values": {"volume_Å3_per_atom": 23.12, "density_g_per_cm3": 7.7, "formation_energy_eV_per_atom": -0.083, "band_gap_eV": 0.0, "magnetic_order": "ferrimagnetic", "net_spin_moment_μB_per_formula_unit": 0.2, "largest_atomic_spin_moment_μB": 1.97}, "structure": {"cell": {"a": 9.229}, "sites": [["La", "2a", 0, 0, 0], ["Fe", "8c", 0.25, 0.25, 0.25], ["Sb", "24g", 0, 0.1591, 0.3376]], "relaxed_in": "r²SCANh", "starting_structure": "a calculated one from the Materials Project", "before_relaxation": {"space_group": "Im-3", "cell": {"a": 9.139}, "sites": [["La", "2a", 0, 0, 0], ["Fe", "8c", 0.25, 0.25, 0.25], ["Sb", "24g", 0, 0.1626, 0.3357]]}}, "notes_on_the_results": {"notes": ["Relaxed LaFe₄Sb₁₂: space group Im-3, 17 atoms in the primitive cell, 23.12 Å³ per atom, 7.70 g/cm³", "Neighbours: La has 12 Sb at 3.44 Å [distorted icosahedron]. Fe has 6 Sb at 2.58 Å [octahedron, angles 85 to 95°]. Sb has 2 Fe at 2.58 Å (126° apart), 2 Sb at 2.94 and 3.00 Å and 1 La at 3.44 Å. The shortest La–Fe distance is 4.00 Å.", "Formation energy: −0.083 eV per atom, from double hcp La (space group P6_3/mmc), ferromagnetic bcc Fe (space group Im-3m) and rhombohedral Sb (space group R-3m).", "Magnetism: ferrimagnetic, with a net moment of 0.20 μB per formula unit (μ₀M = 0.006 T). Spins are opposed in all of the Fe–Fe pairs at 4.61 Å and in none at 6.53 Å. The moments within atomic spheres, whose radii are about 0.4 of each atom's shortest bond and so grow with it, are Fe 1.97 and −1.89 μB. r²SCAN searched the magnetic orders from ten collinear starts, and its best with opposed spins was then relaxed in r²SCANh, as were parallel spins. In r²SCANh it lies 99 meV per Fe below them, give or take 85 on these k-meshes. In r²SCAN itself, the best order with opposed spins lies 16.5 meV per Fe below parallel spins.", "r²SCAN had relaxed the crystal to 22.70 Å³ per atom.", "Band gap (r²SCANh): none, so it is a metal. The run keeps the crystal's symmetry, so it would miss a gap that needs orbitals or charges to order."], "on_the_method": {"caveats": ["Its ground state is ferrimagnetic by opposed spins, unequal in size or number, on sites that are all alike in the starting structure."]}}, "run_times": {"this_calculation": ["r²SCAN single point, 9 runs: from 10 s (17 atoms, 16 k-points, spin-polarised) to 40 s (34 atoms, 2×2×2 k-mesh, spin-polarised) on 4 vCPUs (AMD EPYC), summing to 2.7 min.", "r²SCAN single point, 14 runs (spin-polarised): from 9 s (17 atoms, 5×5×5 k-mesh, light settings) to 41 s (17 atoms, 256 k-points) on 16 vCPUs, summing to 5.2 min.", "r²SCAN relaxation, 4 runs (spin-polarised): from 12 s (17 atoms, 5×5×5 k-mesh, 4 steps) to 45 s (34 atoms, 54 k-points, 6 steps) on 16 vCPUs (AMD EPYC), summing to 89 s.", "r²SCAN single point (17 atoms, 5×5×5 k-mesh, spin-polarised, light settings): 31 s on 16 vCPUs (AMD EPYC).", "r²SCANh single point, 2 runs (34 atoms, 2×2×2 k-mesh, spin-polarised): 15 to 21 min each on 32 vCPUs (AMD EPYC).", "r²SCANh single point, 4 runs (17 atoms, 16 k-points, spin-polarised): 2.6 to 5.1 min each on 16 vCPUs, summing to 13 min.", "r²SCANh relaxation (34 atoms, 2×2×2 k-mesh, spin-polarised, 6 steps): 34 min on 32 vCPUs (AMD EPYC).", "r²SCANh relaxation (17 atoms, 16 k-points, spin-polarised, 6 steps): 9.0 min on 16 vCPUs (AMD EPYC).", "Together these used 45 vCPU-hours."]}}